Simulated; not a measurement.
{"formula": "CaAu6Ga4", "space_group": "P-6", "property": "relaxed structure and formation energy", "method": {"name": "r²SCAN", "program": "our DFT code", "known_error": "On alloys and other crystals with few anions or none in our tests, it missed measured formation enthalpies by 0.05 eV per atom and volumes by 1.5% on average. Its competing phases and elements may have used any of our builds. Put on one zero, their energies agreed within 0.13 meV per atom in nine of ten, but about one magnetic run in fifty ended in another state."}, "notes": ["A learned potential took the relaxation's first steps, and DFT finished it. No distortion of lower symmetry was looked for, except any that an order of spins or orbitals brings, so the crystal may be unstable against one.", "The values with spin–orbit coupling rest on a further run, with no atom moved. All the others leave it out. In our tests on six compounds, our DFT code and VASP differed by 0.01 eV per atom on average in the coupling's effect on the formation energy.", "The hull is built from a list of measured and predicted phases of these elements, in the same method. Most of those were relaxed by a learned potential and then loosely by DFT, which in a few left the potential's cell as it was.", "In our tests the cohesive energies of 22 transition metals missed by 0.4 eV per atom on average, and a compound carries its elements' errors in proportion.", "The states at the Fermi level are averaged over about 0.1 eV.", "A label such as Au1 counts that element's sites, in the structure's order.", "The formation energy is relative to fcc Ca, fcc Au and α-Ga.", "Our list of phases has no other structure of this formula, so none was compared."], "caution": "Some of these results are doubtful; see the notes after them.", "values": {"formation_energy_eV_per_atom": -0.344, "energy_above_hull_meV_per_atom": 55, "cohesive_energy_eV_per_atom": 3.43, "band_gap_eV": 0.0, "states_at_fermi_level_per_eV_per_atom": 0.26, "unenhanced_sommerfeld_coefficient_mJ_per_K2_per_mol_of_atoms": 0.6, "density_g_per_cm3": 11.3, "volume_Å3_per_atom": 20.04, "magnetic_order": "none", "formation_energy_with_spin_orbit_eV_per_atom": -0.357, "band_gap_with_spin_orbit_eV": 0.0, "states_at_fermi_level_with_spin_orbit_per_eV_per_atom": 0.26, "dimensions_of_bonding": 3, "is_polar": false, "nearest_neighbours_Å": {"Au–Ga": 2.5, "Ca–Au": 3.02}, "neighbours": {"Ca": "12 Au (6 at 3.02, 3 at 3.35 and 3 at 3.84 Å)", "Au1": "3 Ga (1 at 2.51 and 2 at 2.67 Å), 4 Au (2 at 2.85 and 2 at 3.02 Å) and 2 Ca at 3.35 and 3.84 Å [2 more Ga at 3.70 Å]", "Au2": "3 Ga (1 at 2.50, 1 at 2.55 and 1 at 2.57 Å), 4 Au (2 at 2.92 and 2 at 3.02 Å) and 2 Ca at 3.02 Å", "Ga1": "3 Au at 2.51 Å [trigonal plane]", "Ga2": "5 Au at 2.50 to 2.67 Å"}, "shortest_distances_of_other_pairs_Å": {"Ga–Ga": 3.35, "Ca–Ga": 3.86}, "lowest_mixture_of_other_formulas": [{"formula": "AuGa", "space_group": "Pnma", "share_of_atoms": 0.545, "formation_energy_eV_per_atom": -0.219, "structure_is_from": "the Materials Project"}, {"formula": "CaAu3Ga", "space_group": "Pa-3", "share_of_atoms": 0.455, "formation_energy_eV_per_atom": -0.614, "structure_is_from": "the Materials Project"}], "energy_above_that_mixture_meV_per_atom": 55}, "structure": {"cell": {"a": 7.133, "c": 5.003}, "sites": [["Ca", "1a", 0, 0, 0], ["Au", "3j", 0.5003, 0.0702, 0], ["Au", "3k", 0.0065, 0.2399, 0.5], ["Ga", "1c", "1/3", "2/3", 0], ["Ga", "3k", 0.4194, 0.4062, 0.5]], "relaxed_in": "r²SCAN", "before_relaxation": {"source": "a calculated one from the Alexandria database", "space_group": "P-6", "cell": {"a": 7.246, "c": 5.02}, "sites": [["Ca", "1a", 0, 0, 0], ["Au", "3j", 0.4922, 0.0731, 0], ["Au", "3k", 0.0069, 0.24, 0.5], ["Ga", "1c", "1/3", "2/3", 0], ["Ga", "3k", 0.4182, 0.4065, 0.5]]}}, "notes_on_the_results": {"notes": ["In a separate calculation of its elastic constants at 0 K, a strain lowered the structure's energy, so it came out mechanically unstable. These values are for it undistorted.", "No lower state came from starting with parallel spins."]}, "run_times": {"relaxation_and_ground_state": ["The learned potential PET-MAD, first guess at the structure, which DFT may not use (11 atoms): 14 s on 4 vCPUs (AMD EPYC).", "Our DFT code, r²SCAN single point, 5 runs (11 atoms): from 15 s (175 k-points, light settings) to 45 s (490 k-points) on 4 vCPUs (Intel Xeon), summing to 2.2 min.", "Our DFT code, r²SCAN relaxation (11 atoms, 216 k-points, 4 steps): 6 s on 16 vCPUs (AMD EPYC).", "Our DFT code, r²SCAN single point with band energies (11 atoms, 288 k-points, bands at 131 k-points): 11 s on 16 vCPUs (AMD EPYC).", "Our DFT code, r²SCAN single point with density of states (11 atoms, 96 k-points, 768-point k-mesh for the density of states): 22 s on 16 vCPUs (Intel Xeon).", "Our DFT code, r²SCAN+SOC single point with density of states (11 atoms, 96 k-points, 768-point k-mesh for the density of states): 55 s on 16 vCPUs (Intel Xeon).", "Together these used 35 vCPU-minutes."]}}